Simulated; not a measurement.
{"formula": "BaRhAuBi2", "space_group": "P2_1/m", "property": "relaxed structure and formation energy", "method": {"name": "r²SCAN+rVV10", "program": "dft"}, "notes": ["The hull is built from a list of measured and predicted phases of these elements, in the same method. Most of those were relaxed by a learned potential and then loosely by DFT, which in a few left the potential's cell as it was.", "In our tests the cohesive energies of 22 transition metals missed by 0.4 eV per atom on average, and a compound carries its elements' errors in proportion.", "Without spin–orbit coupling, which lowers free atoms of Tl, Pb, Bi and Po, the cohesive energy is too high.", "The states at the Fermi level are averaged over about 0.1 eV.", "A label such as Bi1 counts that element's sites, in the structure's order.", "The formation energy is relative to bcc Ba, fcc Rh, fcc Au and rhombohedral Bi.", "Our list of phases has no other structure of this formula, so none was compared."], "values": {"formation_energy_eV_per_atom": -0.576, "energy_above_hull_meV_per_atom": 56, "cohesive_energy_eV_per_atom": 3.97, "band_gap_eV": 0.0, "states_at_fermi_level_per_eV_per_atom": 0.43, "unenhanced_sommerfeld_coefficient_mJ_per_K2_per_mol_of_atoms": 1.0, "density_g_per_cm3": 10.8, "volume_Å3_per_atom": 26.31, "magnetic_order": "none", "formation_energy_with_spin_orbit_eV_per_atom": -0.533, "band_gap_with_spin_orbit_eV": 0.0, "states_at_fermi_level_with_spin_orbit_per_eV_per_atom": 0.46, "dimensions_of_bonding": 3, "is_polar": false, "nearest_neighbours_Å": {"Rh–Bi": 2.67, "Au–Bi": 2.91, "Ba–Au": 3.42}, "neighbours": {"Ba": "4 Au (1 at 3.42, 2 at 3.61 and 1 at 3.82 Å), 8 Bi (2 at 3.59, 4 at 3.71 and 2 at 3.72 Å) and 4 Rh (2 at 3.82 and 2 at 3.83 Å) [1 more Bi at 4.20 Å]", "Rh": "5 Bi (1 at 2.67, 3 at 2.74 and 1 at 2.75 Å) and 4 Ba (2 at 3.82 and 2 at 3.83 Å)", "Au": "4 Bi (1 at 2.91, 1 at 2.92 and 2 at 2.93 Å), 2 Au at 3.23 Å and 4 Ba (1 at 3.42, 2 at 3.61 and 1 at 3.82 Å) [2 more Au at 3.77 Å]", "Bi1": "1 Rh at 2.67 Å, 4 Au (1 at 2.91, 1 at 2.92 and 2 at 2.93 Å) and 4 Ba (2 at 3.59 and 2 at 3.71 Å) [1 more Ba at 4.20 Å]", "Bi2": "4 Rh (3 at 2.74 and 1 at 2.75 Å), 4 Bi (2 at 3.48 and 2 at 3.49 Å) and 4 Ba (2 at 3.71 and 2 at 3.72 Å)"}, "lowest_mixture_of_other_formulas": [{"formula": "BaAuBi", "space_group": "P6_3/mmc", "share_of_atoms": 0.6, "formation_energy_eV_per_atom": -0.918}, {"formula": "RhBi", "space_group": "P6_3/mmc", "share_of_atoms": 0.4, "formation_energy_eV_per_atom": -0.202, "structure_is_from": "the Materials Project"}], "energy_above_that_mixture_meV_per_atom": 56}, "structure": {"cell": {"a": 4.943, "b": 4.915, "c": 10.831, "beta": 91.05}, "sites": [["Ba", "2e", 0.2401, 0.25, 0.2435], ["Rh", "2e", 0.2532, 0.25, 0.611], ["Au", "2e", 0.7886, 0.25, 1], ["Bi", "2e", 0.2824, 0.25, 0.857], ["Bi", "2e", 0.7492, 0.25, 0.5003]], "relaxed_in": "r²SCAN+rVV10", "before_relaxation": {"source": "a calculated one from the Open Quantum Materials Database", "space_group": "P2_1/m", "cell": {"a": 5.027, "b": 4.958, "c": 11.068, "beta": 91.56}, "sites": [["Ba", "2e", 0.2315, 0.25, 0.246], ["Rh", "2e", 0.2556, 0.25, 0.6123], ["Au", "2e", 0.8039, 0.25, 0.9994], ["Bi", "2e", 0.2952, 0.25, 0.8567], ["Bi", "2e", 0.7491, 0.25, 0.5011]]}}, "notes_on_the_results": {"notes": ["DFT reaches this structure both by itself and after a learned potential has taken the relaxation's first steps. No distortion of lower symmetry was looked for, except any that an order of spins or orbitals brings, so the crystal may be unstable against one.", "The values with spin–orbit coupling rest on a further run, with no atom moved. All the others leave it out. In our tests on four compounds of Pb, formation energies lay 0.12 eV per atom below measured enthalpies on average without the coupling, and 0.03 below with it. The coupling's change in the states at the Fermi level is only rough, above all near a band's edge, since its tetrahedra aren't corrected for the bands' curvature.", "No lower state came from starting with parallel or opposed spins."], "on_the_method": {"known_error": "On compounds with a large volume per atom in our tests, it missed measured formation enthalpies by 0.06 eV per atom and volumes by 1.7% on average. Its competing phases and elements may have used any of our builds. Put on one zero, their energies agreed within 0.13 meV per atom in nine of ten, but about one magnetic run in fifty ended in another state."}}, "run_times": {"relaxation_and_ground_state": ["The learned potential PET-MAD, first guess at the structure, which DFT may not use (10 atoms): 10 s on 4 vCPUs (AMD EPYC).", "r²SCAN+rVV10 single point, 6 runs (10 atoms): from 22 s (140 k-points, light settings) to 29 s (128 k-points, light settings) on 4 vCPUs (Intel Xeon), summing to 2.6 min.", "r²SCAN+rVV10 single point, 9 runs: from 8 s (10 atoms, 120 k-points, spin-polarised, light settings) to 56 s (20 atoms, 64 k-points, spin-polarised, light settings) on 16 vCPUs, summing to 3.5 min.", "r²SCAN+rVV10 relaxation, 3 runs (10 atoms): from 12 s (360 k-points, 4 steps) to 27 s (144 k-points, 6 steps) on 16 vCPUs, summing to 52 s.", "r²SCAN+rVV10 single point with band energies (10 atoms, 160 k-points, bands at 244 k-points): 31 s on 16 vCPUs (Intel Xeon).", "r²SCAN+rVV10 single point with density of states (10 atoms, 72 k-points, 576-point k-mesh for the density of states): 28 s on 16 vCPUs (Intel Xeon).", "r²SCAN+rVV10+SOC single point with density of states (10 atoms, 72 k-points, 576-point k-mesh for the density of states): 78 s on 16 vCPUs (Intel Xeon).", "Together these used 2.0 vCPU-hours."]}}